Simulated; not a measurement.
{"formula": "ZrPd8", "space_group": "I4/mmm", "property": "electric field gradients and quadrupole couplings", "method": {"name": "r²SCAN", "program": "our DFT code", "known_error": "In our tests on 74 crystals, 83 quadrupole couplings of various elements lay typically 10% from the measured ones, and within 25% four times in five, though small ones can be far off."}, "notes": ["The gradients are for atoms at rest. Vzz is the tensor's principal value of largest size. A coupling is the size of eQVzz/h, for the isotope's tabulated quadrupole moment Q (Stone, IAEA, INDC(NDS)-0833, 2021). A site's number counts its element's sites in the structure's order."], "caution": "Some of these results are doubtful; see the notes after them.", "values": {"sites": {"Zr": {"Vzz_1e21_V_per_m2": -0.43, "asymmetry": 0.0, "isotope": "91Zr", "quadrupole_coupling_size_MHz": 1.82, "highest_NQR_line_MHz": 0.546}, "Pd1": {"Vzz_1e21_V_per_m2": -4.58, "asymmetry": 0.17, "Vzz_axis": "at right angles to c", "isotope": "105Pd", "quadrupole_coupling_size_MHz": 73.1, "highest_NQR_line_MHz": 21.8}, "Pd2": {"Vzz_1e21_V_per_m2": 5.11, "asymmetry": 0.11, "Vzz_axis": "at right angles to c (along its bonds to Pd and Zr)", "isotope": "105Pd", "quadrupole_coupling_size_MHz": 81.6, "highest_NQR_line_MHz": 24.4}}}, "structure": {"cell": {"a": 8.375, "c": 3.957}, "sites": [["Zr", "2a", 0, 0, 0], ["Pd", "8h", 0.3333, 0.3333, 0], ["Pd", "8i", 0.3324, 0, 0]], "relaxed_in": "r²SCAN", "starting_structure": "a calculated one, made by putting other elements into a structure from the Materials Project or the Crystallography Open Database and relaxing it with the learned potential PET-OMat"}, "ground_state": {"method": "r²SCAN", "program": "our DFT code", "energy_above_hull_meV_per_atom": 0, "magnetic_order": "none"}, "notes_on_the_results": {"notes": ["By Löwdin's projections, Pd1's d orbitals hold 9.32 electrons, and dxy + dx²−y² − (dxz + dyz)/2 − dz² is −0.01, with z along the axis of Vzz; Pd2's d orbitals hold 9.32 electrons, and dxy + dx²−y² − (dxz + dyz)/2 − dz² is +0.03, with z along the axis of Vzz. These counts move charge from anions to cations, so they compare only between sites with like neighbours, and to about 0.03 electron. A positive imbalance makes Vzz more positive, but uneven p orbitals, which aren't counted, often outweigh it.", "The gradient at Pd1 and Pd2 is what is left of large parts that cancel. In our repeats of gradients over 0.3 × 10²¹ V/m² that passed our other checks, our DFT code's and VASP's sizes differed by over a quarter at 3 of 36 sites of Pd and 12 of 55 of Pt.", "At Zr, a coarser mesh of k-points may change the gradient by up to a quarter, or by 0.04 × 10²¹ V/m² where it is small."]}, "run_times": {"this_property": ["Our DFT code, r²SCAN single point with electric field gradients (9 atoms, 3,000 k-points): 16 s on 16 vCPUs (AMD EPYC).", "Our DFT code, r²SCAN single point with electric field gradients (9 atoms, 1,440 k-points): 40 s on 4 vCPUs (AMD EPYC).", "Our DFT code, r²SCAN single point (9 atoms, 648 k-points): 30 s on 4 vCPUs (AMD EPYC).", "Together these used 8.9 vCPU-minutes."]}}